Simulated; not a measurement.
{"formula": "ScPd6Pt", "space_group": "P4/mmm", "property": "optical response and colour of a metal", "method": {"name": "r²SCAN", "program": "dft", "known_error": "In our tests on 21 metals, its reflectance near 633 nm missed the measured one by 4 percentage points in the median, but by 19 to 28 in copper, TiN and AuAl₂, and in an earlier test by 38 in VN."}, "notes": ["The spectrum is that of independent particles, without local fields or spin–orbit coupling. The free electrons' damping isn't calculated, but taken as 0.1 eV. The transitions between bands are smeared by 0.1 eV, and their lifetimes, which would smooth peaks and dips, are left out.", "A reflectance is a flat surface's at normal incidence, and the colour is that of its mirror reflection in daylight. They and ε are means over polarisations. The film is free-standing and has that mean ε, and the sunlight is AM1.5G. The sphere is far smaller than the wavelength, and a value for a range is a mean over photon energy. The dip is the lowest clear local minimum from 390 to 750 nm, and its place is only rough.", "The lowest plasmon is taken as the first energy at which ε₁ rises through zero with an ε₂ under 2, or under 5 if that zero is sharp. The strongest peak of energy loss can lie far higher. Over 8 eV ε₁ often grazes zero, so the plasmon can be many eV wide, and another zero could have counted. Its energy hasn't been tested against measurement."], "structure": {"cell": {"a": 5.52, "c": 4.03}, "sites": [["Sc", "1a", 0, 0, 0], ["Pd", "2f", 0, 0.5, 0], ["Pd", "4k", 0.2509, 0.2509, 0.5], ["Pt", "1c", 0.5, 0.5, 0]], "relaxed_in": "r²SCAN", "starting_structure": "a calculated one from the Alexandria database"}, "values": {"unscreened_plasma_energy_of_free_electrons_eV": 4.09, "least_unscreened_plasma_energy_over_polarisations_eV": 3.83, "polarisation_of_plasmon_and_onset": "none, as they are those of the mean ε", "lowest_plasmon_eV": 8.41, "interband_onset_eV": null, "reflectance_percent": {"450 nm": 61, "550 nm": 58, "633 nm": 56, "650 nm": 57}, "permittivity_at_633_nm": {"ε1": -0.97, "ε2": 22}, "dip_in_reflectance": {"wavelength_nm": 600, "reflectance_percent": 55}, "interband_ε2": {"0.5 eV": 91, "0.75 eV": 59, "1 eV": 40, "1.25 eV": 31, "1.5 eV": 26, "2 eV": 21, "3 eV": 15, "5 eV": 6.3}, "plasmonic_quality_−ε1/ε2_at_633_nm": 0.04, "colour_CIELAB": {"L*": 81, "a*": -2, "b*": -3, "C*": 3}, "sunlight_absorbed_by_an_opaque_piece_percent": 36, "daylight_through_a_10_nm_film_percent": 18, "width_of_hyperbolic_range_eV": 0.0, "absorption_of_a_small_sphere_in_water_um2_per_um3": {"400 to 700 nm": 13, "700 to 1350 nm": 4.8}, "mean_interband_ε2_from_800_to_2500_nm": 46}, "ground_state": {"method": "r²SCAN", "program": "dft", "energy_above_hull_meV_per_atom": 53, "magnetic_order": "none"}, "notes_on_the_results": {"notes": ["The free electrons' plasma energy is 4.09 eV (4.2 across c and 3.8 along c). The mean ε₁ first rises through zero at 2.02 eV, but with an ε₂ of 21 that is too damped to count as a plasmon. The lowest zero that is sharp, or has little loss, is the plasmon at 8.41 eV.", "The mean ε₂ of the transitions between bands is already over 1 at 0.3 eV, the lowest energy that is looked at, so no onset is given. A clear window, in which it stays under 1 just above the plasmon, is looked for only where the plasmon lies under 5 eV.", "At 633 nm, by axis, ε is −3.4 + 20i across c and 3.9 + 24i along c. Depending on the polarisation, it reflects 57% across c and 54% along c, a contrast of 3 points.", "The absorption of a small sphere of it in water has no strong, clear peak between 0.5 and 5 eV, but rises to 84 μm² per μm³ by 5 eV. The sphere's plasmon needs ε₁ near −3.5 and a small ε₂.", "From 1.75 eV to 2.20 eV, ε₁ is negative for one polarisation and positive for another. But to count as hyperbolic it has to be larger in size than ε₂ in both, and no such range is 0.05 eV wide. Within that stretch it comes nearest at 1.96 eV, where ε is −3.4 + 20i across c and 3.9 + 24i along c."]}, "run_times": {"this_property": ["r²SCAN single point with independent-particle optics (8 atoms, 448 k-points, 112-point k-mesh for the optics, 149 bands, k·p interpolation between the k-points): 2.0 min on 4 vCPUs (Intel Xeon)."]}}